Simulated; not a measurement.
{"formula": "C26H27NO4", "space_group": "P1", "property": "effective masses", "method": {"name": "r²SCAN+rVV10 without spin–orbit coupling or phonons, as the bare bands' conductivity masses, averaged over each edge's carriers at 300 K", "program": "The DFT code and BoltzTraP2 26.3.1"}, "notes": ["A carrier's mass is the harmonic mean over directions.", "The distance to the next band is the least at one k-point, among the states within 0.1 eV of the edge.", "A density-of-states mass gives the effective density of states at 300 K, and can lie under the conductivity mass where a band isn't parabolic.", "Values are capped at 50 mₑ. A heavier mass is only rough, and the interpolation's noise can make it far too light.", "Coordinates of k are in the reciprocal axes of the conventional cell.", "The remaining notes are on the crystal's structure and ground state.", "In a crystal of molecules, the gap in r²SCAN+rVV10 was typically 35 to 45% narrower than by G₀W₀ in our tests."], "structure": {"cell": {"a": 5.947, "b": 8.987, "c": 10.822, "alpha": 74.53, "beta": 72.79, "gamma": 76.1}, "sites": [["C", "1a", 0, 0, 0], ["C", "1a", -0.0182, 0.047, 0.5137], ["C", "1a", -0.0037, 0.8998, 0.491], ["C", "1a", 0.1027, 0.461, 0.601], ["C", "1a", 0.1071, 0.4812, 0.4584], ["C", "1a", 0.1168, 0.5277, 0.1905], ["C", "1a", 0.2652, 0.5705, 0.3607], ["C", "1a", 0.2682, 0.5975, 0.2284], ["C", "1a", 0.5163, 0.7894, 0.1664], ["C", "1a", 0.5232, 0.7933, 0.7935], ["C", "1a", 0.5839, 0.2218, 1.0013], ["C", "1a", 0.6049, 0.133, 0.4551], ["C", "1a", 0.6152, 0.2265, 0.7631], ["C", "1a", 0.6192, -0.0148, 0.4323], ["C", "1a", 0.6694, 0.5707, 0.6986], ["C", "1a", 0.6746, 0.172, 0.113], ["C", "1a", 0.6999, 0.1617, 0.8882], ["C", "1a", 0.7715, 0.3236, 0.5244], ["C", "1a", 0.7865, 0.165, 0.4955], ["C", "1a", 0.8149, 0.8686, 0.4495], ["C", "1a", 0.8645, 0.425, 0.6923], ["C", "1a", 0.8843, 0.0624, 0.112], ["C", "1a", 0.908, 0.0492, 0.8888], ["C", "1a", 0.9552, 0.4145, 0.422], ["C", "1a", 0.9632, 0.4373, 0.2872], ["C", "1a", 0.984, 0.4937, 0.0144], ["H", "1a", 0.0263, 0.5336, 0.9073], ["H", "1a", 0.0207, 0.3655, 0.0408], ["H", "1a", 0.1203, 0.0716, 0.5478], ["H", "1a", 0.147, 0.5629, 0.6189], ["H", "1a", 0.1599, 0.9116, 0.0009], ["H", "1a", 0.1484, 0.8092, 0.507], ["H", "1a", 0.2385, 0.3612, 0.6288], ["H", "1a", 0.3815, 0.6223, 0.3911], ["H", "1a", 0.3541, 0.7556, 0.8499], ["H", "1a", 0.3833, 0.8612, 0.2309], ["H", "1a", 0.4254, 0.3117, 1.0006], ["H", "1a", 0.4513, 0.2241, 0.4416], ["H", "1a", 0.4465, 0.3103, 0.7829], ["H", "1a", 0.505, 0.8704, 0.699], ["H", "1a", 0.4776, 0.9617, 0.4], ["H", "1a", 0.5851, 0.8507, 0.8508], ["H", "1a", 0.5782, 0.1327, 0.7291], ["H", "1a", 0.5969, 0.8645, 0.075], ["H", "1a", 0.6559, 0.7217, 0.2163], ["H", "1a", 0.583, 0.2211, 0.1997], ["H", "1a", 0.5944, 0.3925, 0.517], ["H", "1a", 0.7946, 0.5355, 0.0551], ["H", "1a", 0.8261, 0.754, 0.431], ["H", "1a", 0.8448, 0.3848, 0.259], ["H", "1a", 0.8898, 0.3837, 0.7927], ["H", "1a", 0.9567, 0.0251, 0.1984], ["H", "1a", 0.9991, 0.003, 0.8004], ["O", "1a", 0.1337, 0.5597, 0.0587], ["O", "1a", 0.4049, 0.6902, 0.1289], ["O", "1a", 0.5019, 0.603, 0.6484], ["O", "1a", 0.7043, 0.6577, 0.7719], ["N", "1a", 0.8023, 0.2977, 0.6586]], "relaxed_in": "r²SCAN+rVV10", "starting_structure": "a measured one from the Crystallography Open Database"}, "values": {"electron_mass_mₑ": 5.9, "electron_masses_by_direction_mₑ": {"at 12° from c": 2.8, "at 7° from a": 9.0, "at 5° from the normal to the ac plane": 24}, "electron_density_of_states_mass_mₑ": 7.1, "effective_density_of_conduction_states_at_300_K_per_cm3": 4.8e+20, "conduction_bottom_at": "Γ", "distance_to_the_next_conduction_band_eV": 0.02, "hole_mass_mₑ": 43, "hole_masses_by_direction_mₑ": {"at 23° from [110]": 26, "at 7° from [1−10]": 40, "at 8° from the normal to the ab plane": "over 50"}, "hole_density_of_states_mass_mₑ": 14, "effective_density_of_valence_states_at_300_K_per_cm3": 1.3e+21, "valence_top_at": "zone-boundary point k = (0, 0.5, 0.5)", "distance_to_the_next_valence_band_eV": 0.08}, "ground_state": {"method": "r²SCAN+rVV10", "program": "dft", "energy_above_hull_meV_per_atom": 193, "magnetic_order": "none"}, "notes_on_the_results": {"notes": ["Holes, whose edge lies at the zone-boundary point k = (0, 0.5, 0.5): 25.6 mₑ at 23° from [110], 39.5 at 7° from [1−10] and 170 at 8° from the normal to the ab plane, with a harmonic mean of 42.7. Their density-of-states mass, with all bands and valleys, is 13.9 mₑ. At the edge's own wavevector, the next band lies 0.14 eV lower. Among the states within 0.1 eV of the edge, that vertical distance falls to about 0.08 eV.", "The remaining notes are on the crystal's structure and ground state.", "Its volume ends 6% smaller than in the measured structure from which it began. The calculation leaves out thermal and zero-point expansion."], "on_the_method": {"known_error": "We have no test on crystals of molecules or on bands as narrow as its electrons' and holes', whose masses depend strongly on the functional, and whose real carriers often hop as small polarons."}}, "run_times": {"this_property": ["r²SCAN+rVV10 single point with band energies, 5 runs (58 atoms, 20 k-points): from 37 s (bands at 58 k-points) to 88 s (bands at 320 k-points) on 16 vCPUs (AMD EPYC), summing to 5.7 min.", "BoltzTraP2, band interpolation and Boltzmann transport (58 atoms, 6 bands, 586 irreducible k-points): 5 s on 4 vCPUs (Intel Xeon).", "Together these used 91 vCPU-minutes."]}}